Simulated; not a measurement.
{"formula": "LuNiSi3", "space_group": "Cmmm", "property": "sound speeds, the Debye temperature, and rough estimates of the thermal conductivity", "method": {"name": "Christoffel's equation for sound, starting from the crystal as relaxed in optB88-vdW", "program": "VASP 6.6.1", "run_in": "optB88-vdW", "by_quantity": ["Debye temperature, longitudinal speed of sound, transverse speed of sound: optB88-vdW, from the elastic constants"], "in_general": "The elastic constants, from strained cells in the ground state's own method, give the speeds and the Debye temperature. Cahill's model gives the conductivity of a glass, and Slack's formula a rough one for the crystal, with no scattering calculated and the anharmonicity guessed from Poisson's ratio. In our test on 51 measured crystals, with r²SCAN's elastic constants, Slack's was typically off by a factor of 2.6, either way. The ground state's own program gives the stresses. Our own scripts fit the elastic constants to them, and apply the published formulas."}, "caution": "Some of these results are doubtful; see the notes after them.", "values": {"longitudinal_sound_speed_of_a_polycrystal_in_km/s": 5.88, "shear_sound_speed_of_a_polycrystal_in_km/s": 3.47, "Debye_mean_of_the_sound_speeds_in_km/s": 3.83, "highest_sound_speed_in_any_direction_in_km/s": 6.65, "lowest_sound_speed_in_any_direction_in_km/s": 3.23, "acoustic_impedance_of_a_polycrystal_in_MRayl": 38.9, "Debye_temperature_from_the_elastic_constants_in_K": 453, "least_lattice_thermal_conductivity_at_300_K_by_Cahill's_model_in_W/(m_K)": 0.98, "lattice_thermal_conductivity_at_300_K_by_Slack's_formula_in_W/(m_K)": null}, "structure": {"cell": {"a": 3.915, "b": 20.858, "c": 3.91}, "sites": [["Lu", "4i", 0, 0.1696, 0], ["Ni", "4j", 0, 0.3888, 0.5], ["Si", "4i", 0, 0.4435, 0], ["Si", "4j", 0, 0.0567, 0.5], ["Si", "4j", 0, 0.2818, 0.5]], "relaxed_in": "optB88-vdW", "starting_structure": "a calculated one, made by putting other elements into a structure from the Materials Project or the Crystallography Open Database and relaxing it with the learned potential PET-OMat"}, "notes_on_the_results": {"notes": ["Sound, from the elastic constants by VASP's optB88-vdW: in a polycrystal 5.88 km/s lengthwise and 3.47 in shear, from a bulk modulus of 122 GPa, a shear modulus of 79.5 GPa and a density of 6.61 g/cm³. Its acoustic impedance is 38.9 MRayl.", "The three waves' speeds in km/s are 5.82, 3.61 and 3.23 along a; 6.65, 3.61 and 3.27 along b; 5.59, 3.27 and 3.23 along c. Over all directions they range from 3.23 to 6.65.", "Debye temperature: 453 K, from a mean speed of 3.83 km/s, which is over the single crystal's directions and weights the slowest waves most.", "Cahill's model gives 0.98 W/(m K) at 300 K for the conductivity that its lattice would have as a glass, which is roughly the least that it could have.", "In optB88-vdW it is a metal, whose electrons carry and scatter heat, so Slack's estimate is left out.", "A strain moves atoms by up to 0.09 Å, so a constant may depend on the strain's size."]}, "run_times": {"this_calculation": ["The learned potential PET-OMat, finite-difference Hessian to precondition DFT's relaxation, 7 runs (10 atoms): 11 to 13 s each on 4 vCPUs (AMD EPYC), summing to 85 s.", "VASP, optB88-vdW relaxation in a fixed cell for the elastic constants, 7 runs (10 atoms, 15×15×15 k-mesh): from 82 min to 4.8 h (both of those: 3 steps) on 16 vCPUs, summing to 21 h.", "VASP, optB88-vdW single point for the elastic constants (10 atoms, 15×15×15 k-mesh): 37 min on 16 vCPUs (Intel Xeon).", "Together these used 351 vCPU-hours."]}}